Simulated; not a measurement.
{"step": "NH* → H* + N*", "face": "Mo(321)", "about": "Part of a network of reactions for the thermal atomic layer deposition of Mo on itself. The slab was cut from the crystal at rev-vdW-DF2's lattice (a = 3.149 Å), and is 8.2 Å thick, with its lowest 45% of atoms held. It has narrow (110) terraces, between close-packed steps. In rev-vdW-DF2's tests of this slab with Cl, CO and an adatom, a finer k-mesh than the energies' moved an energy of adsorption by up to 0.02 eV (0.9%), a wider cell (where the site was the same) by 0.010 eV (0.5%), and more held layers by 0.007 eV (0.4%), where the percentages are of those energies' mean size.", "method": "Plane-wave PAW DFT in our DFT code. rev-vdW-DF2 made the structures and vibrations, from starts that learned potentials proposed, and r²SCAN+rVV10, optB88-vdW and RPBE are single points on those structures. optB88-vdW is close kin to rev-vdW-DF2, so their agreement shows little, and RPBE has no dispersion, so it binds large fragments too weakly. A star marks what is adsorbed. Each fragment is alone in its cell on a clean face, where a film that grows is crowded and rough. Energies are electronic, with no zero-point energy unless they say so. The slab is Mo66, with its lowest 30 atoms held, in a cell of 1.11 nm² by 22.5 Å, with a dipole correction. Its k-mesh is 2×2 shifted for structures and 3×3 for energies, which are extrapolated from a Gaussian smearing of 0.2 eV. Each energy had a search for lower electronic states. rev-vdW-DF2's also tested for a magnet, and the other methods have spin only where it found one. Wavenumbers are with the slab held still, so by the reduced mass the stretch of a bond to one of its atoms is too low, by up to about half where that atom is much the lighter. Reactants and products are each at their lowest found, and apart, from runs that aren't among those timed here. Atoms count as bonded within 1.22 times the sum of their covalent radii plus 0.1 Å, and hollows of different stacking aren't told apart.", "search": "The learned potential PET-MAD began 18 scans and 40 guesses with the bonds half made, and refined the lowest, which it also tried at 24 other places. Another learned potential climbed from 32 copies of the lowest tops. DFT tried 3 of the lowest paths, and a lower one may exist. Moves between sites and conformers are taken to be faster than the step. One calculator jumped between all these structures, which is the likely cause of any warning on its trajectory's energy.", "known_errors": ["Against 15 barriers of small molecules on Ru, Rh, Ir and NiAl, derived from measurements (three are those of functionals that match molecular beams, one of them RPBE), the mean absolute error was 0.41 eV (46% of the mean size) in rev-vdW-DF2, 0.50 (55%) in r²SCAN+rVV10, 0.35 (39%) in optB88-vdW and 0.16 (18%) in RPBE. On average rev-vdW-DF2 put the 7 from the gas 0.56 eV (77%) too low, the 5 splittings on the surface 0.29 eV (31%) too low and the 3 recombinations 0.28 eV (22%) too high. In rev-vdW-DF2, 29 differences between them of over 0.2 eV (0.87 on average) were 58% off, and 86% had the right sign. So rev-vdW-DF2 missed our pass mark (0.2 eV and 25%, with differences under 50% off and 85% right in sign). RPBE met it. Trends between faces are barely tested. No measured case had a halogen, a precursor or a large ligand, or was on Mo or a silicide.", "A random 162 steps were searched again on PET-MAD alone, about three times as hard and from another seed. In rev-vdW-DF2 its top was over 0.1 eV lower (about 14% of a typical barrier) in 24, and that much higher in 11. Only 10 of the lower ones were converged saddles that lead to the products, and those were at most 0.5 eV lower.", "As a test of the program alone, VASP made r²SCAN+rVV10 single points on the same structures for 1099 steps of smaller fragments without spin. Its barriers differed from our DFT code's by a mean 0.004 eV (0.6% of their mean size), and by at most 0.03."], "outcome": "The top is a saddle that was converged on DFT's forces, with a negative curvature along its mode. DFT relaxations from its two sides gave the structures before and after it. Those could stop at 0.05 eV/Å, so either may be a shelf and no true minimum.", "top_above_the_reactants_eV": {"rev-vdW-DF2": 0.97, "r²SCAN+rVV10": 1.05, "optB88-vdW": 1.03, "RPBE": 1.04, "range": "0.08 eV, 8% of their mean size (0.08 eV without RPBE)"}, "reaction_energy_eV": {"rev-vdW-DF2": -0.26, "r²SCAN+rVV10": -0.31, "optB88-vdW": -0.27, "RPBE": -0.29, "range": "0.05 eV, 18% of their mean size (0.05 eV without RPBE)", "signs": "agree"}, "rates": {"about": "By transition-state theory, at kT/h over the highest in free energy of the top and the two sides, with no tunnelling, diffusion or count of equivalent paths. Where two fragments meet, a constant is per site, and is to be multiplied by both coverages. The adsorbate's atoms vibrate harmonically on a rigid slab, with imaginary modes and those under 50 cm⁻¹ raised to that, which understates the entropy of what is loosely bound.", "°C": [200, 300, 400], "forward": {"rev-vdW-DF2_zero_point_change_to_the_top_eV": -0.16, "rev-vdW-DF2_prefactor_over_the_top_at_300_°C_per_s": "8.4e+12", "log10_rate_constant_per_s": {"rev-vdW-DF2": [4.3, 5.8, 6.9], "r²SCAN+rVV10": [3.4, 5.1, 6.3], "optB88-vdW": [3.6, 5.3, 6.5], "RPBE": [3.6, 5.2, 6.4], "range": [0.9, 0.7, 0.6], "range_without_RPBE": [0.9, 0.7, 0.6]}}, "backward": {"rev-vdW-DF2_zero_point_change_to_the_top_eV": -0.05, "rev-vdW-DF2_prefactor_over_the_top_at_300_°C_per_s": "8.7e+12", "log10_rate_constant_per_s": {"rev-vdW-DF2": [0.4, 2.6, 4.2], "r²SCAN+rVV10": [-1.1, 1.4, 3.2], "optB88-vdW": [-0.4, 2.0, 3.7], "RPBE": [-0.6, 1.8, 3.5], "range": [1.5, 1.2, 1.0], "range_without_RPBE": [1.5, 1.2, 1.0]}}}, "in_rev-vdW-DF2": {"apart": {"NH*": "N to 3 Mo", "H*": "H to 2 Mo", "N*": "N to 3 Mo"}, "along_the_path": {"before": {"eV_against_the_top_on_the_structures_mesh": -0.81, "parting_N1–H2_Å": 1.03, "bonded": "N to 3 Mo"}, "top": {"eV_against_the_top_on_the_structures_mesh": 0.0, "parting_N1–H2_Å": 1.43, "bonded": "N to 3 Mo; H to 1 Mo"}, "after": {"eV_against_the_top_on_the_structures_mesh": -0.79, "parting_N1–H2_Å": 2.41, "bonded": "N to 3 Mo; H to 3 Mo"}}, "at_the_top": {"bonds_to_the_slab_Å": {"N1–Mo(s)": [1.98, 1.99, 2.18], "H2–Mo(s)": [1.9]}, "bader_charge_e": -1.19, "bader_charges_e": {"N1": -1.16, "H2": -0.03}, "work_function_eV": {"clean": 4.45, "with_it": 4.55}, "d_band_centre_of_the_bonded_atoms_when_clean_eV": -0.18, "largest_move_of_a_slab_atom_Å": 0.19, "wavenumbers_cm-1": "1338i 333 429 537 563 1349", "structure_Å": "N1 0.00 0.00 0.63; H2 0.92 1.07 0.39; Mo(s) 0.32 0.76 -1.38; Mo(s) 0.37 -1.86 0.02; Mo(s) -1.90 0.01 0.06"}}, "run_times": ["a search for a fragment's poses with the learned potential PET-MAD (68 atoms): 96 s on 16 vCPUs (AMD EPYC).", "a search for a step's saddles with the learned potential PET-MAD (68 atoms): 480 s on 16 vCPUs (AMD EPYC).", "rev-vdW-DF2 search for a saddle and its ends in our DFT code, with the learned potential PET-MAD choosing the steps (68 atoms): 796 s on 16 vCPUs (AMD EPYC).", "rev-vdW-DF2 relaxation of a slab in our DFT code (66 atoms): 29 s on 16 vCPUs (AMD EPYC).", "rev-vdW-DF2 single point on a slab in our DFT code, with a search for lower electronic states, 3 runs (66 to 68 atoms): 15 to 365 s each on 16 vCPUs (AMD EPYC).", "r²SCAN+rVV10 single point on a slab in our DFT code, with a search for lower electronic states, 2 runs (66 to 68 atoms): 109 to 198 s each on 16 vCPUs (AMD EPYC).", "optB88-vdW single point on a slab in our DFT code, with a search for lower electronic states, 2 runs (66 to 68 atoms): 31 to 63 s each on 16 vCPUs (AMD EPYC).", "RPBE single point on a slab in our DFT code, with a search for lower electronic states, 2 runs (66 to 68 atoms): 29 to 55 s each on 16 vCPUs (AMD EPYC).", "searches for saddles and their ends with a learned potential, and not DFT (68 atoms): 19 s on one shared H100.", "rev-vdW-DF2 force constants of an adsorbate by finite differences in our DFT code (68 atoms): 218 s on 16 vCPUs (AMD EPYC)."]}